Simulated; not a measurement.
{"formula": "Cs2HfS3", "space_group": "Cmcm", "property": "effective masses", "method": {"name": "r²SCAN+rVV10 without spin–orbit coupling or phonons, as the bare bands' conductivity masses, averaged over each edge's carriers at 300 K", "program": "The DFT code and BoltzTraP2 26.3.1", "known_error": "In our tests against HSE06 with spin–orbit coupling, r²SCAN's mean masses were 8% off for the electrons of 12 semiconductors and 13% off for the holes of nine, which were mostly too light."}, "notes": ["A carrier's mass is the harmonic mean over directions.", "The distance to the next band is the least at one k-point, among the states within 0.1 eV of the edge.", "Coordinates of k are in the reciprocal axes of the conventional cell.", "The remaining notes are on the crystal's structure and ground state.", "The gap in r²SCAN+rVV10 is typically 20 to 30% too narrow, by our tests."], "structure": {"cell": {"a": 12.655, "b": 9.142, "c": 6.794}, "sites": [["Cs", "8g", 0.1553, 0.1596, 0.25], ["Hf", "4c", 0, 0.5805, 0.25], ["S", "4c", 0, 0.8368, 0.25], ["S", "8e", 0.3664, 0, 0]], "relaxed_in": "r²SCAN+rVV10", "starting_structure": "a calculated one, made by putting other elements into a structure from the Materials Project or the Crystallography Open Database and relaxing it with the learned potential PET-OMat"}, "values": {"electron_mass_mₑ": 0.73, "electron_masses_by_direction_mₑ": {"along c": 0.28, "along a": 2.2, "along b": 8.4}, "electron_density_of_states_mass_mₑ": 1.5, "effective_density_of_conduction_states_at_300_K_per_cm3": 4.6e+19, "conduction_bottom_at": "zone-boundary point k = (1, 0, 0)", "distance_to_the_next_conduction_band_eV": 0.83, "hole_mass_mₑ": 0.73, "hole_masses_by_direction_mₑ": {"along c": 0.27, "along b": 3.0, "along a": 32}, "hole_density_of_states_mass_mₑ": 2.1, "effective_density_of_valence_states_at_300_K_per_cm3": 7.7e+19, "valence_top_at": "zone-boundary point k = (1, 0, 0)", "distance_to_the_next_valence_band_eV": 0.05}, "ground_state": {"method": "r²SCAN+rVV10", "program": "dft", "energy_above_hull_meV_per_atom": 0, "magnetic_order": "none"}, "run_times": {"this_property": ["r²SCAN+rVV10 single point with band energies, 5 runs (12 atoms, 24 k-points): from 13 s (bands at 32 k-points) to 19 s (bands at 320 k-points) on 16 vCPUs, summing to 79 s.", "BoltzTraP2, band interpolation and Boltzmann transport (12 atoms, 5 bands, 358 irreducible k-points): 4 s on 4 vCPUs (AMD EPYC).", "Together these used 21 vCPU-minutes."]}}